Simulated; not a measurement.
{"formula": "C2H9Cl2N5", "space_group": "P2_1/c", "property": "band gap", "method": {"name": "HSE06, without phonons or spin–orbit coupling, but for the values that name the coupling", "program": "dft", "known_error": "In our tests on crystals of molecules or rare-gas atoms, HSE06's gap was 2 to 4.6 eV narrower than our G₀W₀'s and 3.8 narrower than one measured band gap, though 0.3 above one edge of absorption."}, "values": {"band_gap_eV": 5.13, "gap_type": "direct", "valence_top_at": "Γ", "conduction_bottom_at": "Γ", "least_direct_gap_eV": 5.13, "band_gap_with_spin_orbit_eV": 5.12}, "structure": {"cell": {"a": 6.317, "b": 16.903, "c": 6.488, "beta": 96.33}, "sites": [["C", "4e", 0.0527, 0.0935, 0.1838], ["C", "4e", 0.3575, 0.1831, 0.2565], ["H", "4e", 0.0419, 0.5152, 0.8057], ["H", "4e", 0.0557, 0.2129, 0.1371], ["H", "4e", 0.1435, 0.6219, 0.5748], ["H", "4e", 0.2171, 0.0488, 0.4511], ["H", "4e", 0.2182, 0.5381, 0.4336], ["H", "4e", 0.2902, 0.1983, 0.759], ["H", "4e", 0.3566, 0.6443, 0.1186], ["H", "4e", 0.4837, 0.0708, 0.2544], ["H", "4e", 0.4435, 0.7231, 0.7074], ["N", "4e", 0.1199, 0.0374, 0.3167], ["N", "4e", 0.1165, 0.5843, 0.4515], ["N", "4e", 0.1535, 0.1651, 0.1809], ["N", "4e", 0.4026, 0.241, 0.7891], ["N", "4e", 0.5054, 0.1289, 0.293], ["Cl", "4e", 0.1224, 0.6849, 0.8713], ["Cl", "4e", 0.3714, 0.0542, 0.7683]], "relaxed_in": "r²SCAN+rVV10", "starting_structure": "a measured one from the Crystallography Open Database"}, "ground_state": {"method": "r²SCAN+rVV10", "program": "dft", "energy_above_hull_meV_per_atom": 47, "band_gap_eV": 4.22, "magnetic_order": "none"}, "notes_on_the_results": {"notes": ["The gap with spin–orbit coupling is HSE06's, less the 0.01 eV that the coupling takes from the gap in r²SCAN on this structure."]}, "run_times": {"this_property": ["HSE06 single point with band energies (72 atoms, 10 k-points, bands at 7 k-points): 34 s on 32 vCPUs (Intel Xeon).", "r²SCAN single point, 2 runs (72 atoms): 11 s (16 k-points) and 23 s (64 k-points) on 16 vCPUs (Intel Xeon).", "r²SCAN single point with band energies, 2 runs (72 atoms, 16 k-points): 14 s (bands at 11 k-points) and 34 s (bands at 57 k-points) on 16 vCPUs (Intel Xeon).", "r²SCAN+SOC single point with band energies (72 atoms, 16 k-points, with a search for the band edges over many further k-points): 35 s on 16 vCPUs (Intel Xeon).", "Together these used 49 vCPU-minutes.", "Of these, the runs added for a study of the band edges with spin–orbit coupling (methods run: r²SCAN, r²SCAN+SOC) used 31 vCPU-minutes.", "A calculation may also rest on runs that weren't added for it."]}}